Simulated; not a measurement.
{"step": "W((CH3)3CN)2(N(CH3)2)2* → W((CH3)3CN)(N(CH3)2)2* + (CH3)3CN*", "face": "W(110)", "about": "Part of a network of reactions for the thermal atomic layer deposition of W on itself. The slab was cut from the crystal at rev-vdW-DF2's lattice (a = 3.172 Å), and is 6.7 Å thick, with its lowest 50% of atoms held. In rev-vdW-DF2's tests of this slab with Cl, CO and an adatom, a finer k-mesh than the energies' moved an energy of adsorption by up to 0.04 eV (2.1%), a wider cell (where the site was the same) by 0.010 eV (0.5%), and more held layers by 0.02 eV (0.8%), where the percentages are of those energies' mean size.", "method": "Plane-wave PAW DFT in our DFT code. rev-vdW-DF2 made the structures and vibrations, from starts that learned potentials proposed, and r²SCAN+rVV10, optB88-vdW and RPBE are single points on those structures. optB88-vdW is close kin to rev-vdW-DF2, so their agreement shows little, and RPBE has no dispersion, so it binds large fragments too weakly. A star marks what is adsorbed. Each fragment is alone in its cell on a clean face, where a film that grows is crowded and rough. Energies are electronic, with no zero-point energy unless they say so. The slab is W100, with its lowest 50 atoms held, in a cell of 1.78 nm² by 25 Å, with a dipole correction. Its k-mesh is 2×2 shifted for structures and 3×3 shifted for energies, which are extrapolated from a Gaussian smearing of 0.2 eV. Each energy had a search for lower electronic states. rev-vdW-DF2's also tested for a magnet, and the other methods have spin only where it found one. Wavenumbers are with the slab held still, so by the reduced mass the stretch of a bond to one of its atoms is too low, by up to about half where that atom is much the lighter. Reactants and products are each at their lowest found, and apart, from runs that aren't among those timed here. For a metal complex that any cycle doses, a whole silane, H2, O2, O3 and N2O, that is only among the forms in which it lands from the gas. Free molecules and solids were relaxed in rev-vdW-DF2 too, in cells and meshes of their own, and each method has one cutoff for them and the slab. Atoms count as bonded within 1.22 times the sum of their covalent radii plus 0.1 Å, and hollows of different stacking aren't told apart.", "search": "The learned potential PET-MAD began 18 scans and 40 guesses with the bonds half made, and refined the lowest, which it also tried at 24 other places. Another learned potential climbed from 32 copies of the lowest tops. DFT tried 4 of the lowest paths, and a lower one may exist. Moves between sites and conformers are taken to be faster than the step. One calculator jumped between all these structures, which is the likely cause of any warning on its trajectory's energy.", "known_errors": ["Against 15 barriers of small molecules on Ru, Rh, Ir and NiAl, derived from measurements (three are those of functionals that match molecular beams, one of them RPBE), the mean absolute error was 0.41 eV (46% of the mean size) in rev-vdW-DF2, 0.50 (55%) in r²SCAN+rVV10, 0.35 (39%) in optB88-vdW and 0.16 (18%) in RPBE. On average rev-vdW-DF2 put the 7 from the gas 0.56 eV (77%) too low, the 5 splittings on the surface 0.29 eV (31%) too low and the 3 recombinations 0.28 eV (22%) too high. In rev-vdW-DF2, 29 differences between them of over 0.2 eV (0.87 on average) were 58% off, and 86% had the right sign. So rev-vdW-DF2 missed our pass mark (0.2 eV and 25%, with differences under 50% off and 85% right in sign). RPBE met it. Trends between faces are barely tested. No measured case had a halogen, a precursor or a large ligand, or was on Mo or a silicide.", "In all 26 whole reactions that were checked against tabulated enthalpies (of metal halides, carbonyls and RuO₄), all four methods put the way from the gaseous precursor to the film too far uphill, by a mean 1.6 to 1.9 eV a molecule (47% to 57% of the mean size). Their spread doesn't show this error, and how it's shared among the steps is unknown.", "A random 162 steps were searched again on PET-MAD alone, about three times as hard and from another seed. In rev-vdW-DF2 its top was over 0.1 eV lower (about 14% of a typical barrier) in 24, and that much higher in 11. Only 10 of the lower ones were converged saddles that lead to the products, and those were at most 0.5 eV lower.", "As a test of the program alone, VASP made r²SCAN+rVV10 single points on the same structures for 1099 steps of smaller fragments without spin. Its barriers differed from our DFT code's by a mean 0.004 eV (0.6% of their mean size), and by at most 0.03."], "outcome": "The top is a saddle that was converged on DFT's forces, with a negative curvature along its mode. DFT relaxations from its two sides gave the structures before and after it. Those could stop at 0.05 eV/Å, so either may be a shelf and no true minimum.", "top_above_the_reactants_eV": {"rev-vdW-DF2": 0.5, "r²SCAN+rVV10": 0.48, "optB88-vdW": 0.5, "RPBE": 0.28, "range": "0.22 eV, 50% of their mean size (0.02 eV without RPBE)"}, "top_above_the_free_molecule_eV": {"rev-vdW-DF2": -4.08, "r²SCAN+rVV10": -4.71, "optB88-vdW": -4.12, "RPBE": -0.33, "range": "4.38 eV, 132% of their mean size (0.63 eV without RPBE)", "signs": "agree"}, "reaction_energy_eV": {"rev-vdW-DF2": -1.7, "r²SCAN+rVV10": -1.94, "optB88-vdW": -1.56, "RPBE": -2.04, "range": "0.48 eV, 27% of their mean size (0.38 eV without RPBE)", "signs": "agree"}, "rates": {"about": "By transition-state theory, at kT/h over the highest in free energy of the top and the two sides, with no tunnelling, diffusion or count of equivalent paths. Where two fragments meet, a constant is per site, and is to be multiplied by both coverages. The adsorbate's atoms vibrate harmonically on a rigid slab, with imaginary modes and those under 50 cm⁻¹ raised to that, which understates the entropy of what is loosely bound.", "°C": [200, 300, 400], "forward": {"rev-vdW-DF2_zero_point_change_to_the_top_eV": 0.0, "rev-vdW-DF2_prefactor_over_the_top_at_300_°C_per_s": "2.3e+13", "log10_rate_constant_per_s": {"rev-vdW-DF2": [8.0, 9.0, 9.7], "r²SCAN+rVV10": [8.2, 9.2, 9.8], "optB88-vdW": [8.1, 9.0, 9.7], "RPBE": [10.4, 10.9, 11.3], "range": [2.4, 1.9, 1.6], "range_without_RPBE": [0.2, 0.2, 0.1]}}, "backward": {"rev-vdW-DF2_zero_point_change_to_the_top_eV": 0.01, "rev-vdW-DF2_prefactor_over_the_top_at_300_°C_per_s": "1.6e+12", "log10_rate_constant_per_s": {"rev-vdW-DF2": [-11.4, -7.3, -4.4], "r²SCAN+rVV10": [-13.8, -9.2, -6.1], "optB88-vdW": [-9.8, -6.0, -3.3], "RPBE": [-12.7, -8.3, -5.3], "range": [4.0, 3.2, 2.8], "range_without_RPBE": [4.0, 3.2, 2.8]}}, "from_the_gas": {"about": "Of an ideal gas that is trapped at every collision, and then either leaves or takes this step, on 15 sites a nm².", "collisions_per_site_and_s_at_10_Pa": [4000.0, 3600.0, 3300.0], "log10_chance_per_collision": {"rev-vdW-DF2": [0.0, 0.0, 0.0], "r²SCAN+rVV10": [0.0, 0.0, 0.0], "optB88-vdW": [0.0, 0.0, 0.0], "RPBE": [-6.5, -7.1, -7.5], "range": [6.5, 7.1, 7.5], "range_without_RPBE": [0.0, 0.0, 0.0]}}}, "in_rev-vdW-DF2": {"apart": {"W((CH3)3CN)2(N(CH3)2)2*": "W to 4 W; N to 1 W (×3)", "W((CH3)3CN)(N(CH3)2)2*": "W to 4 W; C to 1 W; N to 2 W; N to 1 W", "(CH3)3CN*": "N to 3 W"}, "along_the_path": {"before": {"eV_against_the_top_on_the_structures_mesh": -0.5, "parting_W1–N29_Å": 2.02, "bonded": "W to 4 W; N to 1 W (×3)"}, "top": {"eV_against_the_top_on_the_structures_mesh": 0.0, "parting_W1–N29_Å": 3.58, "bonded": "W to 4 W; N to 1 W (×3)"}, "after": {"eV_against_the_top_on_the_structures_mesh": -1.66, "parting_W1–N29_Å": 5.61, "bonded": "W to 4 W; N to 1 W (×2); N to 3 W"}}, "at_the_top": {"bonds_to_the_slab_Å": {"W1–W(s)": [2.62, 2.85, 2.88, 3.41], "N15–W(s)": [2.03], "N29–W(s)": [1.84], "N34–W(s)": [2.26]}, "own_bonds_Å": {"C2–C6": 1.53, "C6–C7": 1.53, "C6–C11": 1.54, "W1–N15": 1.94, "C6–N15": 1.49, "C16–C20": 1.54, "C20–C21": 1.54, "C20–C25": 1.53, "C20–N29": 1.46, "W1–N34": 2.08, "C30–N34": 1.48, "N34–C35": 1.48, "W1–N43": 1.98, "C39–N43": 1.45, "N43–C44": 1.47}, "bader_charge_e": -1.32, "bader_charges_e": {"W1": 1.29, "C2": 0.02, "C6": 0.35, "C7": -0.0, "C11": 0.01, "N15": -1.18, "C16": 0.02, "C20": 0.38, "C21": -0.0, "C25": -0.01, "N29": -1.12, "C30": 0.29, "N34": -1.12, "C35": 0.29, "C39": 0.33, "N43": -1.11, "C44": 0.31}, "work_function_eV": {"clean": 5.04, "with_it": 3.52}, "d_band_centre_of_the_bonded_atoms_when_clean_eV": 0.01, "largest_move_of_a_slab_atom_Å": 0.33, "wavenumbers_cm-1": "66i 53 63 65 77 83 96 104 109 117 121 128 137 144 155 182 183 189 198 209 218 230 242 252 255 263 273 280 285 303 313 319 325 332 333 345 350 377 379 411 444 466 483 494 513 516 533 535 611 779 790 876 886 895 897 899 900 914 922 957 975 988 998 1005 1011 1020 1043 1050 1054 1091 1101 1102 1117 1137 1150 1177 1180 1181 1189 1198 1223 1305 1313 1320 1334 1351 1356 1358 1367 1371 1378 1392 1393 1398 1399 1400 1407 1412 1416 1418 1421 1423 1426 1430 1435 1437 1445 1447 1450 1455 1468 2732 2752 2792 2816 2850 2862 2878 2879 2899 2900 2915 2926 2949 2950 2957 2960 2962 2964 2968 2983 2989 3007 3009 3012 3015 3030 3041 3044 3066 3080", "structure_Å": "W1 0.00 0.00 2.30; C2 -2.49 -3.32 3.17; H3 -3.24 -2.52 3.08; H4 -2.73 -3.93 4.05; H5 -2.61 -3.99 2.30; C6 -1.06 -2.78 3.29; C7 -0.09 -3.97 3.17; H8 0.95 -3.63 3.08; H9 -0.19 -4.65 4.03; H10 -0.35 -4.58 2.28; C11 -0.92 -2.13 4.67; H12 -1.07 -2.88 5.47; H13 0.07 -1.68 4.81; H14 -1.69 -1.35 4.81; N15 -0.72 -1.80 2.23; C16 2.74 -2.05 4.44; H17 2.38 -1.03 4.28; H18 1.89 -2.71 4.68; H19 3.42 -2.06 5.30; C20 3.49 -2.55 3.19; C21 3.78 -4.05 3.37; H22 4.34 -4.22 4.30; H23 4.40 -4.43 2.53; H24 2.85 -4.64 3.40; C25 4.81 -1.77 3.10; H26 4.64 -0.70 2.98; H27 5.42 -2.15 2.24; H28 5.44 -1.94 4.00; N29 2.72 -2.30 1.97; C30 -2.92 0.56 3.04; H31 -2.78 0.56 4.14; H32 -3.81 1.17 2.81; H33 -3.10 -0.46 2.69; N34 -1.74 1.14 2.37; C35 -1.58 2.51 2.91; H36 -1.59 2.49 4.02; H37 -0.64 2.96 2.57; H38 -2.43 3.15 2.58; C39 2.50 1.56 3.54; H40 2.39 2.66 3.64; H41 2.99 1.36 2.57; H42 3.15 1.20 4.36; N43 1.20 0.90 3.58; C44 0.65 1.00 4.94; H45 0.59 2.06 5.25; H46 -0.37 0.59 4.99; H47 1.27 0.46 5.67; W(s) -0.74 -1.77 0.20; W(s) -1.63 0.93 0.12; W(s) 2.15 -1.75 0.31; W(s) 1.12 0.86 0.09"}}, "notes": ["Whatever has over nine atoms other than H is in a wider cell than the rest. Each energy is taken against its own cell's clean slab."], "run_times": ["a search for a fragment's poses with the learned potential PET-MAD (147 atoms): 3,615 s on 16 vCPUs (Intel Xeon).", "a search for a step's saddles with the learned potential PET-MAD (147 atoms): 1,217 s on 16 vCPUs (Intel Xeon).", "rev-vdW-DF2 search for a saddle and its ends in our DFT code, with the learned potential PET-MAD choosing the steps, 2 runs (147 atoms): 1,563 to 13,008 s each on 16 vCPUs (AMD EPYC, Intel Xeon).", "rev-vdW-DF2 relaxation of a slab in our DFT code (100 atoms): 89 s on 16 vCPUs (AMD EPYC).", "rev-vdW-DF2 single point on a slab in our DFT code, with a search for lower electronic states, 3 runs (100 to 147 atoms): 66 to 1,211 s each on 16 vCPUs (AMD EPYC, Intel Xeon).", "r²SCAN+rVV10 single point on a slab in our DFT code, with a search for lower electronic states, 2 runs (100 to 147 atoms): 385 to 604 s each on 16 vCPUs (AMD EPYC, Intel Xeon).", "optB88-vdW single point on a slab in our DFT code, with a search for lower electronic states, 2 runs (100 to 147 atoms): 130 to 191 s each on 16 vCPUs (AMD EPYC).", "RPBE single point on a slab in our DFT code, with a search for lower electronic states, 2 runs (100 to 147 atoms): 159 to 183 s each on 16 vCPUs (AMD EPYC, Intel Xeon).", "searches for saddles and their ends with a learned potential, and not DFT (147 atoms): 19 s on one shared H100.", "rev-vdW-DF2 force constants of an adsorbate by finite differences in our DFT code, 8 runs (147 atoms): 1,675 to 5,483 s each on 16 vCPUs (AMD EPYC, Intel Xeon)."]}